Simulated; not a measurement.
{"formula": "LaCoGaN", "space_group": "P4/nmm", "property": "magnetic ordering temperature, exchange couplings and magnons", "method": {"name": "r²SCAN linear response, with a classical Monte Carlo", "program": "The DFT code and UppASD 6.0.2"}, "notes": ["The spins are turned slightly, with all the electrons free to relax, and the energy is mapped on E = −Σ J e·e over pairs of unit vectors, so a positive J favours parallel spins.", "The model leaves out anisotropy, which can hold a collinear order against a small gain.", "The Curie–Weiss temperature is much rougher than an ordering temperature, and can have the wrong sign where couplings compete.", "A coupling's neighbours are the number of such pairs that an atom of its first site has, on average.", "The remaining notes are on the crystal's structure and ground state.", "r²SCAN puts the magnetic metals Cr, Fe and Co too low in energy beside many of their compounds, so this crystal's energy above the hull may be too high."], "caution": "Some of these results are doubtful; see the notes after them.", "structure": {"origin_choice": 2, "cell": {"a": 3.908, "c": 8.47}, "sites": [["La", "2c", 0.25, 0.25, 0.3438], ["Co", "2c", 0.25, 0.25, 0.836], ["Ga", "2a", 0.75, 0.25, 0], ["N", "2c", 0.25, 0.25, 0.6288]], "relaxed_in": "r²SCAN", "starting_structure": "a calculated one from the Alexandria database"}, "values": {"neel_temperature_K": null, "mean_field_temperature_K": null, "curie_weiss_temperature_K": -270, "model_keeps_the_order": false, "magnon_bandwidth_meV": null, "mean_spins_with_what_they_induce_μB": {"Co": 0.47}, "chief_couplings": [{"pair": "Co–Co", "distance_Å": 3.91, "neighbours": 4, "spins": "opposed", "J_meV": -11.0}, {"pair": "Co–Co", "distance_Å": 3.91, "neighbours": 4, "spins": "parallel", "J_meV": -2.9}, {"pair": "Co–Co", "distance_Å": 5.53, "neighbours": 4, "spins": "parallel", "J_meV": -2.2}, {"pair": "Co–Co", "distance_Å": 6.33, "neighbours": 4, "spins": "opposed", "J_meV": -0.39}, {"pair": "Co–Co", "distance_Å": 6.77, "neighbours": 8, "spins": "opposed", "J_meV": 1.1}, {"pair": "Co–Co", "distance_Å": 8.47, "neighbours": 2, "spins": "parallel", "J_meV": -0.9}, {"pair": "Co–Co", "distance_Å": 8.74, "neighbours": 8, "spins": "parallel", "J_meV": -0.37}, {"pair": "Co–Co", "distance_Å": 8.74, "neighbours": 4, "spins": "opposed", "J_meV": -0.24}]}, "ground_state": {"method": "r²SCAN", "program": "dft", "energy_above_hull_meV_per_atom": 69, "magnetic_order": "antiferromagnetic", "kind_of_order_is_decided_in_this_method": false}, "notes_on_the_results": {"notes": ["The state that began with all its spins parallel has lost its moments, and lies 1.1 meV per spin above this order in r²SCAN, which is far less than parallel spins do in the model. So its spins don't follow the model, and none of these values can be relied on.", "In this calculation it is a metal.", "All of one atom's couplings add up to: Co +19.2 meV. In such a sum each counts as positive where it favours this order. The model fades them out between 12 and 24 Å, and each sum is of the faded ones, though the chief couplings are given whole. Couplings that aren't listed change these sums markedly. In the model, parallel spins lie 45 meV per spin above this order, with the structure held.", "Cooled in UppASD, the model ends in a spiral or canted state, 6.3 meV per spin below this order. That gain is 39.6% of the cooled state's energy. In that state the Co–Co pairs at 3.91 Å that are opposed in this order have a mean cosine of −0.54, and the Co–Co pairs at 5.53 Å that are parallel in this order have a mean cosine of −0.43.", "In a classical Monte Carlo (UppASD) the cooled state orders at 51 K, against 122 K in mean field. Since that state isn't the collinear order that was calculated, neither of its temperatures is given as a value. Couplings from small turns may not hold so far from the calculated order, so they suggest only that turning some spins would lower it. Moments this small change their size as they turn, which the model leaves out, so the temperatures may be wrong by a factor of two or more.", "The response is on a k-mesh of 1,014 points, with a smearing of 0.1 eV.", "A metal's distant couplings converge slowly. In our test on 142 metals of up to 16 atoms, by the force theorem, a k-mesh 1.5 times as fine, with the couplings faded out by 36 Å, changed the mean-field temperature by a median 1%. It changed those stiffnesses and magnon speeds that we would give as values by a median 3%, and one in ten by over 14%, and it reversed the order's stability against small turns in 9 of the metals.", "The remaining notes are on the crystal's structure and ground state.", "The magnetic order is undecided, since the lowest states are too close to rank with confidence. Only some starts reach its moments, and DFT often gives such a metal moments that the real one lacks, so this one's may not be real."]}, "run_times": {"this_property": ["r²SCAN single point (8 atoms, 128 k-points, spin-polarised, light settings): 14 s on 4 vCPUs (AMD EPYC).", "r²SCAN single point with exchange couplings (8 atoms, 1,014 k-points, spin-polarised): 18 min on 8 vCPUs (Intel Xeon).", "UppASD, classical Heisenberg Monte Carlo temperature scan with the model's ground state (2 spins and 888 couplings per cell, supercells of some thousands of spins): 6.9 min on 2 vCPUs (AMD EPYC).", "Together these used 2.6 vCPU-hours."]}}